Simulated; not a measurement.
{"defect": "interstitial H", "place": "4.8 Å into the Al₀.₂₅Ga₀.₇₅N from interface 2, the N face, (000-1), of Al₀.₂₅Ga₀.₇₅N under SiO₂", "stack": "SiO₂ on the polar faces of Al₀.₂₅Ga₀.₇₅N", "series": ["interstitial H in a stack of SiO₂ on the polar faces of Al₀.₂₅Ga₀.₇₅N, by its depth at interface 2, the N face, (000-1), of Al₀.₂₅Ga₀.₇₅N under SiO₂"], "model": "The clean cell has 266 atoms and is 11.5 × 11.5 Å in the plane. It repeats 12 Å of Al₀.₂₅Ga₀.₇₅N and 13 Å of amorphous SiO₂, with no vacuum. In the plane the Al₀.₂₅Ga₀.₇₅N has r²SCAN's lattice constant of GaN (a = 3.184 Å). About a quarter of each plane's cations are Al, at random, but its band edges are an ordered alloy's. The film is one small, fully bonded network of about 2.3 g/cm³, which stands in for the glass. Interface 1 has nine Ga–O and three Al–O bonds to the film. Interface 2 has seven N–Si and four N–Ga bonds to the film, with four Ga atoms in the film beside it. Both faces' bonding was chosen by counting electrons, to fill every bond and to offset the crystal's polarisation. The cell has one threefold Al atom and three threefold O atoms. The cell began with the bonds of a model of SiO₂ on the polar faces of GaN. That is one of 48 networks that were annealed by switching bonds under a model of springs, with six H atoms on chosen sorts of site. The learned potential PET-MAD relaxed the lowest, and r²SCAN chose among eight for a low energy, a clean gap, a small field in the channel and a usual density. The cell was aged until 47 anneals and pushes with PET-MAD proposed nothing that r²SCAN put 0.01 eV lower. r²SCAN then relaxed its atoms and its period. A real interface has many local structures, and this is only one.", "method": "Plane-wave PAW DFT in our DFT code, with waves that fade out about a cutoff of 510 eV and end at 561, the one k-point (¼, ¼, ¼) and 0.01 eV of Gaussian smearing. The meta-GGA r²SCAN and the screened hybrid HSE06 each relaxed all the atoms, at a fixed lattice. The learned potential PET-MAD, which knows no charge, relaxed 70 starts near this site and proposed 32 forms. Rough neutral single points, and then the relaxed states' orbitals, suggested which charges could be stable with the Fermi level between about -0.2 and 4.0 eV on HSE06's scale below. No charge past ±4 was tried, nor past ±2 in a cell that differs from the clean one only by an O atom or an added H. r²SCAN relaxed the likeliest forms, and some that were built by rule, with the charge +1, 0 or −1. In each charge that it held, it also relaxed any new form among the lowest two that another learned potential found from those forms and 32 or more distortions. That search had two rounds, whose starts and forms are counted together, repeats included. The second had more and other distortions, and handed up to twice as many forms to r²SCAN. HSE06 relaxed the lowest of them and further starts, with the charge +1, 0 or −1. Each charge's lowest state was then solved again, in every functional, with a free spin and a search for lower electronic states. A charge counts only if it stays at the defect. Its periodic images are removed by this study's own solution of Komsa and Pasquarello's model, with a Gaussian charge and a fitted dipole between layers of calculated permittivity, lined up at the far atoms. As a check, HSE06 relaxed each state again in a cell of twice the area, without that search. A layer's band edges are calculated apart, in the same functional on a k-mesh, and lined up by the potential at its inner atoms. They are the bulk material's, and lack a thin layer's confinement, though a monolayer's are those of the lone sheet. A crystal's have r²SCAN's shift from spin–orbit coupling, which nothing else has, and a glass's lie in the tails of its bands. No energy has vibrations or temperature.", "known_errors": "Against 10 measured levels of dangling bonds at Si and SiC under SiO₂, HSE06 was 0.58 eV off on average (28% of the gap). That failed our check, as it did no better between like cases than predicting no change. On Si its +1/0 levels were on average 0.31 eV too low (28%), and its 0/−1 levels 0.13 eV too high (12%). On SiC those of a C adatom over a second-layer C, which may not be the measured centre, were 2.01 eV too high (62%). On the hollow site, which was tried afterwards, its +1/0 level was 0.43 eV too low (13%), and its 0/−1 level 0.92 eV too high (28%). Against 46 measured levels of main-group defects in bulk crystals, placed in the middle of such stacks' channels, HSE06 gave a value for 43, and was 0.13 eV off on average (7% of the gap). That missed our marks, but beat predicting no change between like cases. Against 24 measured levels of transition metals placed likewise, HSE06 was 0.18 eV off on average (13% of the gap). That passed our check. Against 9 measured levels in insulators, which are less surely assigned, HSE06 gave a value for 7, and was 0.54 eV off on average (8% of the insulator's calculated gap), mostly too low. That missed our marks, but beat predicting no change between like cases. Against 36 measured valence offsets at insulators, HSE06 was 0.73 eV off on average (36% of their size), mostly too low. That missed our marks, but beat predicting no change between like cases. HSE06's isotropic hyperfine couplings were a median of 22% from 9 measured ones. That missed our marks, but beat predicting no change between like cases. This stack's HSE06 barrier for holes from Al₀.₂₅Ga₀.₇₅N into amorphous SiO₂, at its (0001) face, is 2.27 eV (70%) under one laboratory's measurement. A 4×4 k-mesh moved r²SCAN's formation energies of seven defects by up to 0.03 eV (about 1%) in a stack on Si that is 12 Å wide, and a Si vacancy's by 0.18 eV (about 5%) in one of 11 Å. The search for forms had one round unless the method says two, and it can miss a lower one, above all in a glass. After one round, a harder search put some charge over 0.1 eV lower in r²SCAN in 18 of 70 random defects, by 0.55 eV on average (19% of those formation energies) and up to 1.3. After two, a third round did so in 8 of 50 others, by 0.47 eV on average (23% of those formation energies) and up to 1.0. A state with fewer than two unpaired electrons had our DFT code's light search for lower electronic states, and its standard one lowered none of 180 such states. In 139 defects, VASP's r²SCAN levels on the same structures differed by 0.02 eV on average (0.8% of the first layer's HSE06 gap).", "notes": ["In charge 0 the atoms ended in different forms in HSE06 and r²SCAN, so part of their difference is one of structure.", "At a level outside the gap of Al₀.₂₅Ga₀.₇₅N, one of the two charges would in time give its carrier to those bands. It stays at the defect here, since this thin cell's gap is wider or its own atoms hold it."], "conventions": "Edges, levels and orbitals count from each functional's own valence edge of Al₀.₂₅Ga₀.₇₅N, where that layer comes nearest to the defect. A formation energy has the Fermi level there, and exchanges atoms with H₂ molecules. Atoms keep their numbers in the clean stack. The near atoms' places count from the defect's centre, with z across the layers. Each is at its periodic image nearest that, so a bond may cross the cell's edge. An IAO charge is an atom's charge in our DFT code's intrinsic atomic orbitals. A distortion includes any shift of whole layers against each other, which so small a cell can exaggerate.", "band_edges_eV": {"HSE06": {"Al₀.₂₅Ga₀.₇₅N": {"valence": 0.0, "conduction": 3.72}, "amorphous SiO₂": {"valence": -0.94, "conduction": 6.53}}, "HISS": {"Al₀.₂₅Ga₀.₇₅N": {"valence": 0.0, "conduction": 4.6}, "amorphous SiO₂": {"valence": -1.15, "conduction": 7.39}}, "TASK": {"Al₀.₂₅Ga₀.₇₅N": {"valence": 0.0, "conduction": 3.68}, "amorphous SiO₂": {"valence": -0.79, "conduction": 7.71}}, "r²SCAN": {"Al₀.₂₅Ga₀.₇₅N": {"valence": 0.0, "conduction": 2.9}, "amorphous SiO₂": {"valence": -0.64, "conduction": 5.72}}, "G₀W₀ from HSE06, in the bulk crystal, on HSE06's scale, with no like correction to the defect's levels": {"known_error": "G₀W₀'s edges aren't shown to be better than the hybrids'. It has no vertex terms or vibrations, its gap of Si is 1.41 eV, or 26% over the 1.12 measured at room temperature, and a start from r²SCAN made seven crystals' gaps 6 to 15% narrower.", "Al₀.₂₅Ga₀.₇₅N": {"valence": -0.83, "conduction": 3.65}}}, "lowest held charges as the Fermi level rises through the gap of Al₀.₂₅Ga₀.₇₅N": {"HSE06": ["+1", "−1"], "HISS": ["+1", "−1"], "TASK": ["+1", "−1"], "r²SCAN": ["+1", "−1"]}, "charge_transition_levels": [{"charges": "+1/0", "eV": {"HSE06": 3.78, "HISS": 4.35, "TASK": 3.44, "r²SCAN": 3.09}, "against Al₀.₂₅Ga₀.₇₅N": {"over the conduction edge": ["HSE06", "r²SCAN"], "in the gap": ["HISS", "TASK"]}, "in_HSE06": {"both_charges_can_be_the_lowest": false, "mass_weighted_distortion_angstrom_root_u": 6.3, "note": "The two charges differ in their bonds, so the distortion and any relaxation energy include that rebonding, which may have a barrier.", "from the edges of Al₀.₂₅Ga₀.₇₅N, eV": {"over_valence": 3.78, "under_conduction": -0.06}, "from the edges of amorphous SiO₂, eV": {"over_valence": 4.73, "under_conduction": 2.75}, "at the fixed atoms of charge 0": {"vertical_level_eV": 0.12, "relaxation_energy_eV": 3.66}, "eV in a cell of twice the area": 3.73}}, {"charges": "+1/−1", "eV": {"HSE06": 2.74, "HISS": 3.19, "TASK": 2.27, "r²SCAN": 2.14}, "against Al₀.₂₅Ga₀.₇₅N": {"in the gap": ["HSE06", "HISS", "TASK", "r²SCAN"]}, "in_HSE06": {"both_charges_can_be_the_lowest": true, "mass_weighted_distortion_angstrom_root_u": 7.4, "note": "The two charges differ in their bonds, so the distortion and any relaxation energy include that rebonding, which may have a barrier.", "from the edges of Al₀.₂₅Ga₀.₇₅N, eV": {"over_valence": 2.74, "under_conduction": 0.98}, "from the edges of amorphous SiO₂, eV": {"over_valence": 3.68, "under_conduction": 3.79}, "eV in a cell of twice the area": 2.73}}, {"charges": "0/−1", "eV": {"HSE06": 1.7, "HISS": 2.03, "TASK": 1.1, "r²SCAN": 1.2}, "against Al₀.₂₅Ga₀.₇₅N": {"in the gap": ["HSE06", "HISS", "TASK", "r²SCAN"]}, "in_HSE06": {"both_charges_can_be_the_lowest": false, "note": "The two charges differ in their bonds, so the distortion and any relaxation energy include that rebonding, which may have a barrier.", "from the edges of Al₀.₂₅Ga₀.₇₅N, eV": {"over_valence": 1.7, "under_conduction": 2.02}, "from the edges of amorphous SiO₂, eV": {"over_valence": 2.64, "under_conduction": 4.83}, "at the fixed atoms of charge 0": {"vertical_level_eV": 3.02, "relaxation_energy_eV": 1.32}, "at the fixed atoms of charge −1": {"vertical_level_eV": 0.64, "relaxation_energy_eV": 1.05}, "eV in a cell of twice the area": 1.72}}], "U = E(q+1) + E(q−1) − 2E(q), in eV, by q": {"0": {"HSE06": -2.08, "HISS": -2.32, "TASK": -2.34, "r²SCAN": -1.89}}, "charge_states": [{"charge": "+1", "formation_energy_eV": {"HSE06": -0.91, "HISS": -1.33, "r²SCAN": -0.3}, "in_HSE06": {"net_spin_moment_mu_B": 0, "atoms": [{"atom": "H267", "bonds_angstrom": {"N71": 1.009}, "iao_charge": 0.25}, {"atom": "Al56", "bonds_angstrom": {"N39": 1.85, "N42": 1.861, "N38": 1.867, "N11": 2.1}, "bond_angles_degrees": [95.2, 97.0, 97.1, 116.8, 119.6, 119.9], "iao_charge": 1.07, "iao_charge_in_the_clean_stack": 1.07}, {"atom": "N71", "bonds_angstrom": {"H267": 1.009, "Al84": 1.893, "Ga87": 1.956, "Ga83": 1.957}, "bond_angles_degrees": [101.5, 103.0, 111.3, 111.8, 113.9, 114.1], "iao_charge": -0.85, "iao_charge_in_the_clean_stack": -0.96}], "new_bonds_angstrom": {"N11–Al56": 2.1, "N71–H267": 1.01}, "broken_bonds_angstrom": {"Al56–N71": 3.09}, "largest_move_of_a_host_atom_angstrom": {"within 5 Å": 0.91, "beyond": 0.24}, "included_correction_for_periodic_images_eV": 0.06, "near_atoms_angstrom": {"H267": [1.81, 0.4, 0.29], "Al50": [-0.44, -1.76, -0.85], "Al51": [-1.31, 1.24, -0.89], "N66": [-1.28, 1.23, 1.04], "N65": [-0.45, -1.76, 1.05], "N71": [1.73, 0.49, 1.29], "N36": [-1.72, -0.5, -1.51], "N38": [1.3, -1.33, -1.55], "N39": [0.37, 1.75, -1.64], "Al81": [-1.76, -0.53, 1.67], "Al56": [1.7, 0.48, -1.8], "Al84": [0.41, 1.77, 1.75], "Ga83": [1.3, -1.34, 1.83], "Ga57": [0.88, 3.5, -0.84], "Al53": [2.62, -2.54, -0.83], "N72": [0.9, 3.48, 1.12], "Ga48": [-3.53, -1.04, -0.88], "N42": [3.48, 0.98, -1.57], "Ga87": [3.54, 1.0, 1.82], "N11": [1.73, 0.39, -3.89]}}, "change of HSE06's formation energy in a cell of twice the area, eV": 0.05, "higher_forms_without_the_electronic_search": {"HSE06": [{"eV_higher": 0.15, "net_spin_moment_mu_B": 0, "new_bonds_angstrom": {"N65–H267": 1.02, "Ga83–H267": 1.92}, "broken_bonds_angstrom": {"N65–Ga83": 2.65}}], "r²SCAN": [{"eV_higher": 0.11, "net_spin_moment_mu_B": 0, "new_bonds_angstrom": {"N65–H267": 1.02, "Ga83–H267": 1.91}, "broken_bonds_angstrom": {"N65–Ga83": 2.7}}, {"eV_higher": 0.14, "net_spin_moment_mu_B": 0, "new_bonds_angstrom": {"N71–H267": 1.02, "Ga87–H267": 1.89}, "broken_bonds_angstrom": {"N71–Ga87": 2.66}}, {"eV_higher": 0.2, "net_spin_moment_mu_B": 0, "new_bonds_angstrom": {"N68–H267": 1.03}}]}}, {"charge": "0", "formation_energy_eV": {"HSE06": 2.87, "HISS": 3.02, "r²SCAN": 2.79}, "in_HSE06": {"net_spin_moment_mu_B": 1, "atoms": [{"atom": "H267", "bonds_angstrom": {}, "iao_charge": 0.03}], "largest_move_of_a_host_atom_angstrom": {"within 5 Å": 0.04, "beyond": 0.02}, "hirshfeld_spins": {"H267": 0.32, "N71": 0.07, "N66": 0.07, "N65": 0.06}, "hyperfine_couplings_MHz": [{"atom": "H267", "isotope": "H-1", "isotropic": 1111.3, "principal_values": [1110.3, 1111.1, 1112.6]}, {"atom": "N71", "isotope": "N-14", "isotropic": 14.7, "principal_values": [10.9, 11.0, 22.0]}, {"atom": "N66", "isotope": "N-14", "isotropic": 14.5, "principal_values": [11.1, 11.1, 21.3]}, {"atom": "Al50", "isotope": "Al-27", "isotropic": -17.4, "principal_values": [-19.2, -19.0, -13.9]}], "localised_orbitals": [{"eV": 0.33, "spin": "up", "filling": 1.0, "share_on_the_near_atoms": 0.73, "largest_shares": {"H267": 0.3, "N71": 0.08, "N66": 0.07, "N65": 0.07}}, {"eV": 2.75, "spin": "down", "filling": 0.0, "share_on_the_near_atoms": 0.81, "largest_shares": {"H267": 0.43}}], "included_correction_for_periodic_images_eV": 0.0, "near_atoms_angstrom": {"H267": [0.0, 0.0, 0.0], "Al56": [1.7, 0.47, -0.9], "Al50": [-0.43, -1.74, -0.85], "Al51": [-1.3, 1.23, -0.88], "N71": [1.73, 0.51, 1.03], "N66": [-1.31, 1.23, 1.07], "N65": [-0.47, -1.77, 1.07], "N39": [0.41, 1.74, -1.57], "N36": [-1.75, -0.51, -1.53], "N38": [1.33, -1.32, -1.51], "Al84": [0.45, 1.75, 1.7], "Al81": [-1.78, -0.54, 1.67], "Ga83": [1.32, -1.27, 1.75], "Ga57": [0.88, 3.51, -0.85], "Al53": [2.63, -2.54, -0.85], "N72": [0.9, 3.49, 1.12], "Ga48": [-3.54, -1.04, -0.89]}}, "change of HSE06's formation energy in a cell of twice the area, eV": 0.0, "higher_forms_without_the_electronic_search": {"r²SCAN": [{"eV_higher": 0.11, "net_spin_moment_mu_B": 1}, {"eV_higher": 0.29, "net_spin_moment_mu_B": 1, "new_bonds_angstrom": {"N65–H267": 1.01}, "broken_bonds_angstrom": {"N65–Ga83": 3.02}}]}}, {"charge": "−1", "formation_energy_eV": {"HSE06": 4.57, "HISS": 5.05, "r²SCAN": 3.98}, "in_HSE06": {"net_spin_moment_mu_B": 0, "atoms": [{"atom": "H267", "bonds_angstrom": {"Al50": 1.755, "Al56": 1.76, "Al51": 1.778}, "bond_angles_degrees": [109.1, 109.5, 109.6], "iao_charge": -0.3}], "new_bonds_angstrom": {"Al50–H267": 1.75, "Al51–H267": 1.78, "Al56–H267": 1.76}, "largest_move_of_a_host_atom_angstrom": {"within 5 Å": 0.15, "beyond": 0.1}, "localised_orbitals": [{"eV": 1.03, "spin": "both", "filling": 1.0, "share_on_the_near_atoms": 0.8, "largest_shares": {"H267": 0.33, "N36": 0.09, "N39": 0.09, "N38": 0.07}}], "included_correction_for_periodic_images_eV": 0.08, "near_atoms_angstrom": {"H267": [-0.01, -0.01, -0.26], "Al56": [1.58, 0.43, -0.87], "Al50": [-0.41, -1.63, -0.82], "Al51": [-1.23, 1.14, -0.85], "N71": [1.75, 0.52, 1.07], "N66": [-1.33, 1.24, 1.11], "N65": [-0.48, -1.8, 1.11], "Al84": [0.44, 1.73, 1.69], "N39": [0.41, 1.8, -1.62], "N38": [1.36, -1.36, -1.56], "N36": [-1.83, -0.52, -1.59], "Al81": [-1.78, -0.54, 1.67], "Ga83": [1.3, -1.26, 1.74], "Ga57": [0.87, 3.52, -0.86], "Al53": [2.62, -2.55, -0.86], "N72": [0.89, 3.49, 1.12], "Ga48": [-3.57, -1.04, -0.91]}}, "change of HSE06's formation energy in a cell of twice the area, eV": 0.03, "higher_forms_without_the_electronic_search": {"r²SCAN": [{"eV_higher": 0.22, "net_spin_moment_mu_B": 0, "new_bonds_angstrom": {"Al81–H267": 1.79, "Ga83–H267": 1.82, "Al84–H267": 1.77}}, {"eV_higher": 0.26, "net_spin_moment_mu_B": 0, "new_bonds_angstrom": {"Ga48–H267": 1.8, "Al51–H267": 1.77, "Ga60–H267": 1.83}}, {"eV_higher": 0.35, "net_spin_moment_mu_B": 0, "new_bonds_angstrom": {"Ga46–H267": 1.86, "Al51–H267": 1.73, "Ga57–H267": 1.81}}, {"eV_higher": 0.4, "net_spin_moment_mu_B": 0, "new_bonds_angstrom": {"Al56–H267": 1.73, "Ga57–H267": 1.79, "Ga59–H267": 1.88}}, {"eV_higher": 2.2, "net_spin_moment_mu_B": 0, "new_bonds_angstrom": {"N65–H267": 1.09, "Ga83–H267": 1.76}, "broken_bonds_angstrom": {"N65–Ga83": 2.85}}]}}], "agreement_of_the_functionals": {"formation_energies_of_one_sign": "3 of 3"}, "run_times": ["r²SCAN relaxation in our DFT code (266 atoms): 43 s on 16 vCPUs (AMD EPYC).", "search of the defect's forms with the learned potential PET-MAD, 2 runs (267 atoms): 357 to 505 s each on 16 vCPUs (AMD EPYC).", "r²SCAN single point with a search for lower states in our DFT code (266 atoms): 146 s on 16 vCPUs (AMD EPYC).", "r²SCAN rough single points on the proposed forms in our DFT code, 5 runs (267 atoms): 84 to 156 s each on 16 vCPUs (AMD EPYC, Intel Xeon, Intel Xeon 6975P-C).", "r²SCAN relaxation in our DFT code, 25 runs (266 to 267 atoms): 12 to 38 s each on one H100.", "relaxations with a learned potential, and not DFT, 6 runs (267 atoms): 8 to 16 s each on one shared H100.", "r²SCAN single point with a search for lower states in our DFT code, 3 runs (267 atoms): 13 to 20 s each on one H100.", "HSE06 relaxation in our DFT code, 9 runs (266 to 533 atoms): 15 to 87 s each on one H100.", "HSE06 single point with a search for lower states in our DFT code (266 atoms): 35 s on one H200.", "HSE06 single point with a search for lower states in our DFT code, 6 runs (267 atoms): 37 to 49 s each on one H100.", "HISS single point with a search for lower states in our DFT code, 4 runs (266 to 267 atoms): 54 to 73 s each on one H100.", "TASK single point with a search for lower states in our DFT code, 3 runs (267 atoms): 13 to 15 s each on one H100.", "TASK single point with a search for lower states in our DFT code (266 atoms): 122 s on 16 vCPUs (AMD EPYC).", "HSE06 relaxation in our DFT code (532 atoms): 41 s on one H200."]}